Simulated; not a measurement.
{"formula": "NdFe4B4", "space_group": "P4_2/n", "property": "relaxed structure and formation energy", "method": {"name": "r²SCAN", "program": "our DFT code", "known_error": "On magnetic metals in our tests, it missed measured formation enthalpies by 0.08 eV per atom and volumes by 2% on average. Its competing phases and elements may have used one too. Put on one zero, their energies agreed within 0.13 meV per atom in nine of ten, but about one magnetic run in fifty ended in another state."}, "notes": ["A learned potential took the relaxation's first steps, and DFT finished it. No distortion of lower symmetry was looked for, except any that an order of spins or orbitals brings, so the crystal may be unstable against one.", "The hull is built from a list of measured and predicted phases of these elements, in the same method. Most of those were relaxed by a learned potential and then loosely by DFT, which in a few left the potential's cell as it was.", "The states at the Fermi level are averaged over about 0.1 eV.", "Our list of phases has no other structure of this formula, so none was compared.", "Nd is calculated as trivalent, with its 4f electrons held in the core, so their moment and levels are left out. Its PAW file is pslibrary's, regenerated with an added f projector that was set by agreement with VASP.", "Holding 4f in the core leaves false steps in formation energy from one lanthanide to the next. The energy above the hull mostly cancels these steps. r²SCAN puts the magnetic metals Cr, Fe and Co too low in energy beside many of their compounds, so one that has been made can seem unstable, most of all where that element is among its competing phases. In our tests, the formation energies of CoSb, Co₂P, Zr₂Co, HfCo₂, FeGe, FeSi and Cr₃Si lay about 0.1 to 0.2 eV per atom above measured ones, but those of Pt's alloys with Cr or Fe (CrPt₃, FePt, FePt₃ and Fe₃Pt) lay about as far below. A frozen 4f shell overstates the lanthanides' contraction. In our r²SCAN tests against measured cells, insulators' volumes were typically 2% too large with Pr or Nd and 1 to 2% too small with Dy to Tm, against 0.5% too large with Y, La or Lu.", "r²SCAN can give a metal moments that are too large, or that the real one lacks, and can choose the wrong order."], "structure": {"origin_choice": 2, "cell": {"a": 7.112, "c": 3.865}, "sites": [["Nd", "2a", 0.25, 0.25, 0.25], ["Fe", "8g", 0.1154, 0.6332, 0.1352], ["B", "8g", 0.0508, 0.9175, 0.1392]], "relaxed_in": "r²SCAN", "before_relaxation": {"source": "a calculated one from the Materials Project", "space_group": "P4_2/n", "origin_choice": 2, "cell": {"a": 7.055, "c": 3.809}, "sites": [["Nd", "2a", 0.25, 0.25, 0.25], ["Fe", "8g", 0.118, 0.6383, 0.1426], ["B", "8g", 0.0483, 0.9152, 0.1444]]}}, "values": {"formation_energy_eV_per_atom": -0.302, "energy_above_hull_meV_per_atom": 87, "band_gap_eV": 0.0, "states_at_fermi_level_per_eV_per_atom": 0.42, "unenhanced_sommerfeld_coefficient_mJ_per_K2_per_mol_of_atoms": 0.99, "density_g_per_cm3": 6.98, "volume_Å3_per_atom": 10.86, "magnetic_order_without_4f_moments": "antiferromagnetic", "kind_of_order_is_decided_in_this_method": true, "net_moment_without_4f_moments_μB_per_formula_unit": 0.0, "dimensions_of_bonding": 3, "is_polar": false, "nearest_neighbours_Å": {"B–B": 1.75, "Fe–B": 2.02, "Nd–B": 2.79}, "neighbours": {"Nd": "12 B (4 at 2.79, 4 at 2.87 and 4 at 3.40 Å), 8 Fe (4 at 2.92 and 4 at 3.11 Å) and 2 Nd at 3.87 Å [4 more Fe at 3.62 Å]", "Fe": "5 B (4 at 2.02 to 2.11 and 1 at 2.40 Å), 6 Fe (1 at 2.54, 4 at 2.64 and 1 at 2.72 Å) and 2 Nd at 2.92 and 3.11 Å", "B": "1 B at 1.75 Å, 5 Fe (4 at 2.02 to 2.11 and 1 at 2.40 Å) and 3 Nd (1 at 2.79, 1 at 2.87 and 1 at 3.40 Å)"}, "lowest_mixture_of_other_formulas": [{"formula": "NdB4", "space_group": "P4/mbm", "share_of_atoms": 0.556, "formation_energy_eV_per_atom": -0.63, "structure_is_from": "the Materials Project"}, {"formula": "Fe", "share_of_atoms": 0.444}], "energy_above_that_mixture_meV_per_atom": 47}, "notes_on_the_results": {"notes": ["The formation energy is relative to double hcp Nd, ferromagnetic bcc Fe and α-rhombohedral B.", "Such an estimate is often off by about 30 meV per atom. The estimate rests on a structure that a learned potential relaxed, and DFT didn't.", "The relaxed crystal is itself among the listed phases, one from the Materials Project, and the Materials Project or the COD lists a sample in its space group."]}, "run_times": {"relaxation_and_ground_state": ["The learned potential PET-OMat, first guess at the structure, which DFT may not use (18 atoms): 12 s on 4 vCPUs (AMD EPYC).", "Our DFT code, r²SCAN single point, 28 runs: from 8 s (18 atoms, 224 k-points, light settings) to 10 min (18 atoms, 224 k-points, spin-polarised, light settings) on 4 vCPUs, summing to 58 min.", "Our DFT code, r²SCAN single point, 12 runs (spin-polarised, light settings): from 9 s (18 atoms, 192 k-points) to 47 s (18 atoms, 224 k-points) on 16 vCPUs, summing to 4.0 min.", "Our DFT code, r²SCAN single point (18 atoms, 224 k-points, spin-polarised, light settings): 4 s on one H100 GPU.", "Our DFT code, r²SCAN relaxation (18 atoms, 192 k-points, spin-polarised, 8 steps): 5 s on one H100 GPU.", "Our DFT code, r²SCAN relaxation, 3 runs (spin-polarised): from 36 s (36 atoms, 96 k-points, 6 steps) to 64 s (18 atoms, 192 k-points, 13 steps) on 16 vCPUs (AMD EPYC), summing to 2.3 min.", "Our DFT code, r²SCAN relaxation, 3 runs (18 atoms, spin-polarised): from 78 s (192 k-points, 12 steps) to 2.8 min (180 k-points, 7 steps) on 4 vCPUs, summing to 6.1 min.", "Our DFT code, r²SCAN single point with band energies (36 atoms, 256 k-points, bands at 107 k-points, spin-polarised): 85 s on 16 vCPUs (Intel Xeon).", "Together these used 6.3 vCPU-hours and 9 s of an H100."]}}